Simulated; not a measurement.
{"formula": "MgCo2IrC", "space_group": "P4/mmm", "property": "Bader charges", "method": {"name": "r²SCAN, with Bader's analysis of the density", "program": "our DFT code", "known_error": "In our tests on over 100 crystals, our DFT code's and VASP's mean charges of an element differed by 0.01 e in the median, and by about 0.3 e at most, in perchlorates, where our DFT code's match a calculation with all the electrons."}, "notes": ["A Bader charge is not an oxidation state: in a salt it's usually smaller, and in an alloy it also counts how the atoms share the space.", "Our own script averages the atoms' charges, and gives any maximum of the density on a bond between two like atoms of a non-metal or metalloid to those atoms.", "Electrons between the atoms, as in an electride, count as an atom's unless the density has a maximum there.", "The values leave out spin–orbit coupling.", "The remaining notes are on the crystal's structure and ground state.", "r²SCAN puts the magnetic metals Cr, Fe and Co too low in energy beside many of their compounds, so one that has been made can seem unstable, most of all where that element is among its competing phases.", "r²SCAN can give a metal moments that are too large, or that the real one lacks, and can choose the wrong order."], "values": {"mean_charges_e": {"Mg": 1.62, "Co": 0.15, "Ir": -0.79, "C": -1.13}, "mean_basin_volumes_Å3": {"Mg": 5.2, "Co": 12.8, "Ir": 20.6, "C": 7.9}}, "structure": {"cell": {"a": 3.854, "c": 3.993}, "sites": [["Mg", "1a", 0, 0, 0], ["Co", "2e", 0, 0.5, 0.5], ["Ir", "1c", 0.5, 0.5, 0], ["C", "1d", 0.5, 0.5, 0.5]], "relaxed_in": "r²SCAN", "starting_structure": "a calculated one from the Alexandria database"}, "ground_state": {"method": "r²SCAN", "program": "our DFT code", "energy_above_hull_meV_per_atom": 107, "magnetic_order": "antiferromagnetic"}, "run_times": {"this_property": ["Our DFT code, r²SCAN single point with Bader charges (10 atoms, 810 k-points, spin-polarised): 28 s on 16 vCPUs (Intel Xeon)."]}}